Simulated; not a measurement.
{"formula": "Ta6Fe7", "space_group": "R-3m", "property": "surface energy and work function", "of": {"face": "(0 1 -1 2)", "terminations": ["Fe, with Ta at 0.39 Å, Fe at 0.75 Å and Ta2Fe2 at 1.28 Å beneath it as cut", "Ta, with Fe at 0.36 Å and Ta2Fe2 at 0.90 Å beneath it as cut"]}, "method": {"name": "r²SCAN on a slab", "program": "dft", "known_error": "In our r²SCAN tests on four faces of Fe and Ni, work functions were 0.25 to 1.0 eV too low, and Fe's mean surface energy matched measurement; other magnets' are untested."}, "notes": ["The slab was started in the crystal's magnetic order, and no other was tried at the face.", "The surface stress is rough: in our test on one face of a metal, it went from 0.8 to 1.9 N/m with the mesh and the thickness.", "The moments are sizes, for each element's outermost atoms, however deep those lie. Each is within a sphere whose radius is about 0.4 of its atom's shortest bond, so a change in that bond at the face changes the value by that alone.", "The cut breaks 28.3 Ta–Fe (2.72 to 2.93 Å), 19.6 Ta–Ta (2.58 to 3.12 Å) and 15.2 Fe–Fe (2.46 Å) bonds per nm², for the two new faces together.", "The slab's two sides differ, so its energy and stress are their means, and any pair of numbers is in the order of the terminations.", "The slab is bare and stoichiometric. A learned potential (PET-OMat) chose its cut and starting positions, from which r²SCAN relaxed it, with its middle held. A reconstruction may have been missed, and no other thickness was tried.", "The values leave out spin–orbit coupling.", "The remaining notes are on the crystal's structure and ground state.", "r²SCAN can give a metal moments that are too large, or that the real one lacks, and can choose the wrong order."], "structure": {"cell": {"a": 4.891, "c": 26.875}, "sites": [["Ta", "6c", 0, 0, 0.1678], ["Ta", "6c", 0, 0, 0.3482], ["Ta", "6c", 0, 0, 0.452], ["Fe", "3a", 0, 0, 0], ["Fe", "18h", 0.1674, 0.8326, 0.9254]], "relaxed_in": "r²SCAN", "starting_structure": "a calculated one from the Materials Project", "slab": {"atoms": 78, "thickness_A": 12.1, "surface_cell": {"a": 4.89, "b": 18.79, "gamma": 90.0}}}, "values": {"mean_surface_energy_J_per_m2": 2.98, "work_function_eV": [4.16, 4.29], "mean_tensile_surface_stress_averaged_over_directions_N_per_m": 2.5, "outer_atoms_move_out_from_slab_middle_A": [{"Fe": -0.11}, {"Ta": -0.19}], "moment_within_spheres_of_topmost_atoms_μB": [{"Fe": 2.97}, {"Fe": 2.93}], "their_moment_within_spheres_in_the_crystal_μB": [{"Fe": 2.6}, {"Fe": 2.32}]}, "ground_state": {"method": "r²SCAN", "program": "dft", "energy_above_hull_meV_per_atom": 0, "magnetic_order": "antiferromagnetic"}, "notes_on_the_results": {"notes": ["Another cut of this face gives 2.97 J/m²."]}, "run_times": {"this_property": ["The learned potential PET-OMat, first guess at the structure, which DFT may not use (26 atoms): 10 s on 4 vCPUs (AMD EPYC).", "The learned potential PET-OMat, screening and relaxations of candidate slabs, 3 runs (at most 96 atoms): from 65 s (1 face) to 2.1 min (5 faces) on 16 vCPUs (AMD EPYC), summing to 4.5 min.", "r²SCAN relaxation in a fixed cell, 6 runs (spin-polarised, cell with vacuum): from 66 s (26 atoms, 64 k-points, 5 steps) to 10 min (78 atoms, 16 k-points, 7 steps) on 16 vCPUs (AMD EPYC), summing to 36 min.", "r²SCAN single point, 9 runs (spin-polarised): from 61 s (26 atoms, 144 k-points, cell with vacuum) to 8.9 min (78 atoms, 36 k-points, cell with vacuum) on 16 vCPUs (AMD EPYC), summing to 41 min.", "Together these used 22 vCPU-hours.", "These runs were for 6 cuts of its faces together."]}}